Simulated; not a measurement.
{"formula": "Sr3InO", "space_group": "Pm-3m", "property": "relaxed structure and formation energy", "method": {"name": "r²SCAN+rVV10", "program": "dft", "known_error": "On compounds with a large volume per atom in our tests, it missed measured formation enthalpies by 0.06 eV per atom and volumes by 1.7% on average. Its competing phases and elements may have used one too. Put on one zero, their energies agreed within 0.13 meV per atom in nine of ten, but about one magnetic run in fifty ended in another state."}, "notes": ["A learned potential took the relaxation's first steps, and DFT finished it. No distortion of lower symmetry was looked for, except any that an order of spins or orbitals brings, so the crystal may be unstable against one.", "The hull is built from a list of measured and predicted phases of these elements, in the same method. Most of those were relaxed by a learned potential and then loosely by DFT, which in a few left the potential's cell as it was.", "The states at the Fermi level are averaged over about 0.1 eV.", "Our list of phases has no other structure of this formula, so none was compared.", "r²SCAN+rVV10 can give a metal moments that are too large, or that the real one lacks, and can choose the wrong order."], "caution": "Some of these results are doubtful; see the notes after them.", "structure": {"cell": {"a": 5.178}, "sites": [["Sr", "3c", 0, 0.5, 0.5], ["In", "1a", 0, 0, 0], ["O", "1b", 0.5, 0.5, 0.5]], "relaxed_in": "r²SCAN+rVV10", "before_relaxation": {"source": "a calculated one, made by putting other elements into a structure from the Materials Project or the Crystallography Open Database and relaxing it with the learned potential PET-OMat", "space_group": "Pm-3m", "cell": {"a": 5.234}, "sites": [["Sr", "3c", 0, 0.5, 0.5], ["In", "1a", 0, 0, 0], ["O", "1b", 0.5, 0.5, 0.5]]}}, "values": {"formation_energy_eV_per_atom": -1.496, "energy_above_hull_meV_per_atom": 0, "cohesive_energy_eV_per_atom": 3.76, "band_gap_eV": 0.0, "states_at_fermi_level_per_eV_per_atom": 0.37, "unenhanced_sommerfeld_coefficient_mJ_per_K2_per_mol_of_atoms": 0.88, "density_g_per_cm3": 4.71, "volume_Å3_per_atom": 27.76, "magnetic_order": "antiferromagnetic", "kind_of_order_is_decided_in_this_method": true, "net_moment_μB_per_formula_unit": 0.0, "dimensions_of_bonding": 3, "is_polar": false, "nearest_neighbours_Å": {"Sr–O": 2.59, "Sr–In": 3.66}, "neighbours": {"Sr": "2 O at 2.59 Å (180° apart), 8 Sr at 3.66 Å and 4 In at 3.66 Å", "In": "12 Sr at 3.66 Å [cuboctahedron]", "O": "6 Sr at 2.59 Å [OSr₆ octahedron]"}, "lowest_mixture_of_other_formulas": [{"formula": "Sr7In3O2", "space_group": "Cmmm", "share_of_atoms": 0.497, "formation_energy_eV_per_atom": -1.337, "structure_is_from": "Alexandria"}, {"formula": "Sr28In11", "space_group": "Imm2", "share_of_atoms": 0.269, "formation_energy_eV_per_atom": -0.388, "structure_is_from": "the Materials Project"}, {"formula": "SrO", "space_group": "Fm-3m", "share_of_atoms": 0.234, "formation_energy_eV_per_atom": -3.043, "structure_is_from": "the Materials Project"}], "energy_above_that_mixture_meV_per_atom": -14}, "notes_on_the_results": {"notes": ["The formation energy is relative to fcc Sr (ferromagnetic in r²SCAN+rVV10, unlike the real metal; the moments lower it by about 8 meV per atom), fcc In and O₂ molecules.", "The relaxed crystal is itself among the listed phases, one from OQMD.", "In its magnetic order, a distortion strains the crystal by up to 1.6% and shifts atoms by up to 0.01 Å, which is averaged out in the structure that is given."]}, "run_times": {"relaxation_and_ground_state": ["The learned potential PET-MAD, first guess at the structure, which DFT may not use (5 atoms): 21 s on 4 vCPUs (Intel Xeon).", "r²SCAN+rVV10 single point, 8 runs: from 6 s (5 atoms, 256 k-points, light settings) to 17 s (5 atoms, 1,024 k-points, spin-polarised) on 4 vCPUs (AMD EPYC), summing to 89 s.", "r²SCAN+rVV10 single point, 3 runs (spin-polarised): from 9 s (10 atoms, 300 k-points) to 13 s (20 atoms, 64 k-points, light settings) on 16 vCPUs (AMD EPYC), summing to 33 s.", "r²SCAN+rVV10 relaxation (5 atoms, 256 k-points, spin-polarised, 4 steps): 15 s on 4 vCPUs (AMD EPYC).", "r²SCAN+rVV10 relaxation, 4 runs (spin-polarised): from 12 s (10 atoms, 150 k-points, 4 steps) to 48 s (20 atoms, 256 k-points, 3 steps) on 16 vCPUs (AMD EPYC), summing to 1.7 min.", "r²SCAN+rVV10 single point with band energies (20 atoms, 256 k-points, bands at 62 k-points, spin-polarised): 56 s on 16 vCPUs (AMD EPYC).", "Together these used 60 vCPU-minutes."]}}